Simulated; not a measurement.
{"series": "Wet etching by water, with 4 further water molecules: Si–SiH₃, with H or OH on the centre", "what_changes": "the number of OH groups on the centre", "about": "These values are gathered from the members' own records, and the series may have further members that aren't given here. A pair of members is compared in the methods that have both. The methods disagree on it if two put it in opposite orders, each by more than any stated margin, and it's otherwise too close to tell if one is within that margin. Signs are counted likewise. A percentage is null where the mean size is within the margin. Agreement between methods doesn't show that they're right.", "quantities": [{"quantity": "the free-energy barrier at 25 °C, in kJ/mol, as the largest rise from the separate reactants, their complex or an intermediate", "methods_and_checks": ["Each cluster is a free molecule, whose name gives the bond that breaks after a dash, or as atoms 1 and 2 of its SMILES, and one step's rate isn't a film's etch rate. The functionals' values are def2-TZVPD single points by PySCF 2.15.1, in SMD water unless another continuum is named, on B3LYP-D4's structures, which a learned potential proposed, and with B3LYP-D4's vibrations. Any CCSD(T) is Psi4 1.11's DLPNO, with MP2's correction to the basis limit and ωB97M-V's solvation. The separate reactants are the cluster alone, and the etchant with its waters, each at 1 mol/L but for water, which is pure. Every method's barrier is along the path whose top is the lowest found by ωB97M-V, though it may start from a minimum beside that path, and every method's highest free energy is on that same path, which needn't be the lowest by the other methods. These calculations missed their check against measurements. ωB97M-V's barriers are 13 kJ/mol (17%) off on average for molecules in water, and order 49 of 53 clearly different pairs rightly, but its differences are about as far off as the measured ones are large. Against films' etch rates it's 27 kJ/mol (30%) off for Si, Ge and their compounds, and 44 (54%) too low for metals' oxides. It orders only 24 of 35 clear pairs of films rightly, and wrongly makes nitride faster than silica in dilute HF, and Ge slower than Si in H₂O₂."], "members": [{"member": "SiH₃–SiH₃", "note": "Associative.", "ωB97M-V": 127.1, "PBE0-D3(BJ)": 123.1, "r²SCAN-D4": 120.4, "LC-ωPBE-D3(BJ)": 137.6, "CCSD(T)": 143.1, "ωB97M-V in C-PCM": 140.3}, {"member": "Si(OH)₃–SiH₃", "note": "Associative.", "ωB97M-V": 92.8, "PBE0-D3(BJ)": 88.6, "r²SCAN-D4": 84.2, "LC-ωPBE-D3(BJ)": 106.7, "CCSD(T)": 106.3, "ωB97M-V in C-PCM": 98.0}], "agreement": {"margin": 4.0, "all methods": {"on_each_member's_sign": {"agree": 2, "disagree": 0}, "on_each_pair's_order": {"agree": 1, "disagree": 0}}, "PBE0-D3(BJ) against ωB97M-V": {"on_each_member's_sign": {"agree": 2, "disagree": 0}, "on_each_pair's_order": {"agree": 1, "disagree": 0}, "mean_difference": -4.1, "mean_absolute_difference_as_percent_of_the_mean_size": 3.7, "mean_absolute_difference_in_changes_between_members_as_percent_of_their_mean_size": 0.6}, "r²SCAN-D4 against ωB97M-V": {"on_each_member's_sign": {"agree": 2, "disagree": 0}, "on_each_pair's_order": {"agree": 1, "disagree": 0}, "mean_difference": -7.65, "mean_absolute_difference_as_percent_of_the_mean_size": 7.0, "mean_absolute_difference_in_changes_between_members_as_percent_of_their_mean_size": 5.5}, "LC-ωPBE-D3(BJ) against ωB97M-V": {"on_each_member's_sign": {"agree": 2, "disagree": 0}, "on_each_pair's_order": {"agree": 1, "disagree": 0}, "mean_difference": 12.2, "mean_absolute_difference_as_percent_of_the_mean_size": 11.1, "mean_absolute_difference_in_changes_between_members_as_percent_of_their_mean_size": 9.9}, "CCSD(T) against ωB97M-V": {"on_each_member's_sign": {"agree": 2, "disagree": 0}, "on_each_pair's_order": {"agree": 1, "disagree": 0}, "mean_difference": 14.8, "mean_absolute_difference_as_percent_of_the_mean_size": 13.4, "mean_absolute_difference_in_changes_between_members_as_percent_of_their_mean_size": 7.3}, "ωB97M-V in C-PCM against ωB97M-V": {"on_each_member's_sign": {"agree": 2, "disagree": 0}, "on_each_pair's_order": {"agree": 1, "disagree": 0}, "mean_difference": 9.2, "mean_absolute_difference_as_percent_of_the_mean_size": 8.4, "mean_absolute_difference_in_changes_between_members_as_percent_of_their_mean_size": 23.3}}}, {"quantity": "the path's highest free energy above the separate reactants at 25 °C, in kJ/mol", "methods_and_checks": ["Each cluster is a free molecule, whose name gives the bond that breaks after a dash, or as atoms 1 and 2 of its SMILES, and one step's rate isn't a film's etch rate. The functionals' values are def2-TZVPD single points by PySCF 2.15.1, in SMD water unless another continuum is named, on B3LYP-D4's structures, which a learned potential proposed, and with B3LYP-D4's vibrations. Any CCSD(T) is Psi4 1.11's DLPNO, with MP2's correction to the basis limit and ωB97M-V's solvation. The separate reactants are the cluster alone, and the etchant with its waters, each at 1 mol/L but for water, which is pure. Every method's barrier is along the path whose top is the lowest found by ωB97M-V, though it may start from a minimum beside that path, and every method's highest free energy is on that same path, which needn't be the lowest by the other methods. These calculations missed their check against measurements. ωB97M-V's barriers are 13 kJ/mol (17%) off on average for molecules in water, and order 49 of 53 clearly different pairs rightly, but its differences are about as far off as the measured ones are large. Against films' etch rates it's 27 kJ/mol (30%) off for Si, Ge and their compounds, and 44 (54%) too low for metals' oxides. It orders only 24 of 35 clear pairs of films rightly, and wrongly makes nitride faster than silica in dilute HF, and Ge slower than Si in H₂O₂."], "members": [{"member": "SiH₃–SiH₃", "ωB97M-V": 127.1, "PBE0-D3(BJ)": 123.1, "r²SCAN-D4": 120.4, "LC-ωPBE-D3(BJ)": 137.6, "CCSD(T)": 143.1, "ωB97M-V in C-PCM": 140.3}, {"member": "Si(OH)₃–SiH₃", "ωB97M-V": 92.8, "PBE0-D3(BJ)": 88.6, "r²SCAN-D4": 84.2, "LC-ωPBE-D3(BJ)": 106.7, "CCSD(T)": 106.3, "ωB97M-V in C-PCM": 98.0}], "agreement": {"margin": 4.0, "all methods": {"on_each_member's_sign": {"agree": 2, "disagree": 0}, "on_each_pair's_order": {"agree": 1, "disagree": 0}}, "PBE0-D3(BJ) against ωB97M-V": {"on_each_member's_sign": {"agree": 2, "disagree": 0}, "on_each_pair's_order": {"agree": 1, "disagree": 0}, "mean_difference": -4.1, "mean_absolute_difference_as_percent_of_the_mean_size": 3.7, "mean_absolute_difference_in_changes_between_members_as_percent_of_their_mean_size": 0.6}, "r²SCAN-D4 against ωB97M-V": {"on_each_member's_sign": {"agree": 2, "disagree": 0}, "on_each_pair's_order": {"agree": 1, "disagree": 0}, "mean_difference": -7.65, "mean_absolute_difference_as_percent_of_the_mean_size": 7.0, "mean_absolute_difference_in_changes_between_members_as_percent_of_their_mean_size": 5.5}, "LC-ωPBE-D3(BJ) against ωB97M-V": {"on_each_member's_sign": {"agree": 2, "disagree": 0}, "on_each_pair's_order": {"agree": 1, "disagree": 0}, "mean_difference": 12.2, "mean_absolute_difference_as_percent_of_the_mean_size": 11.1, "mean_absolute_difference_in_changes_between_members_as_percent_of_their_mean_size": 9.9}, "CCSD(T) against ωB97M-V": {"on_each_member's_sign": {"agree": 2, "disagree": 0}, "on_each_pair's_order": {"agree": 1, "disagree": 0}, "mean_difference": 14.8, "mean_absolute_difference_as_percent_of_the_mean_size": 13.4, "mean_absolute_difference_in_changes_between_members_as_percent_of_their_mean_size": 7.3}, "ωB97M-V in C-PCM against ωB97M-V": {"on_each_member's_sign": {"agree": 2, "disagree": 0}, "on_each_pair's_order": {"agree": 1, "disagree": 0}, "mean_difference": 9.2, "mean_absolute_difference_as_percent_of_the_mean_size": 8.4, "mean_absolute_difference_in_changes_between_members_as_percent_of_their_mean_size": 23.3}}}, {"quantity": "the free energy of the whole reaction with the neutral reagent, between separate molecules with no explicit water at 25 °C, in kJ/mol", "methods_and_checks": ["Each cluster is a free molecule, whose name gives the bond that breaks after a dash, or as atoms 1 and 2 of its SMILES, and one step's rate isn't a film's etch rate. The functionals' values are def2-TZVPD single points by PySCF 2.15.1, in SMD water unless another continuum is named, on B3LYP-D4's structures, which a learned potential proposed, and with B3LYP-D4's vibrations. Any CCSD(T) is Psi4 1.11's DLPNO, with MP2's correction to the basis limit and ωB97M-V's solvation. The separate reactants are the cluster alone, and the etchant with its waters, each at 1 mol/L but for water, which is pure.", "Against eight measured equilibria, ωB97M-V's net reactions are 28 kJ/mol (109%) too favourable for the four in which HF replaces a borate's OH, and 6 (47%) off on average for the rest."], "members": [{"member": "SiH₃–SiH₃", "ωB97M-V": -83.8, "PBE0-D3(BJ)": -62.8, "r²SCAN-D4": -75.6, "LC-ωPBE-D3(BJ)": -70.0, "CCSD(T)": -78.4, "ωB97M-V in C-PCM": -87.9}, {"member": "Si(OH)₃–SiH₃", "ωB97M-V": -129.6, "PBE0-D3(BJ)": -109.9, "r²SCAN-D4": -124.5, "LC-ωPBE-D3(BJ)": -115.9, "CCSD(T)": -125.7, "ωB97M-V in C-PCM": -133.7}], "agreement": {"margin": 4.0, "all methods": {"on_each_member's_sign": {"agree": 2, "disagree": 0}, "on_each_pair's_order": {"agree": 1, "disagree": 0}}, "PBE0-D3(BJ) against ωB97M-V": {"on_each_member's_sign": {"agree": 2, "disagree": 0}, "on_each_pair's_order": {"agree": 1, "disagree": 0}, "mean_difference": 20.3, "mean_absolute_difference_as_percent_of_the_mean_size": 19.1, "mean_absolute_difference_in_changes_between_members_as_percent_of_their_mean_size": 2.8}, "r²SCAN-D4 against ωB97M-V": {"on_each_member's_sign": {"agree": 2, "disagree": 0}, "on_each_pair's_order": {"agree": 1, "disagree": 0}, "mean_difference": 6.65, "mean_absolute_difference_as_percent_of_the_mean_size": 6.2, "mean_absolute_difference_in_changes_between_members_as_percent_of_their_mean_size": 6.8}, "LC-ωPBE-D3(BJ) against ωB97M-V": {"on_each_member's_sign": {"agree": 2, "disagree": 0}, "on_each_pair's_order": {"agree": 1, "disagree": 0}, "mean_difference": 13.7, "mean_absolute_difference_as_percent_of_the_mean_size": 12.9, "mean_absolute_difference_in_changes_between_members_as_percent_of_their_mean_size": 0.2}, "CCSD(T) against ωB97M-V": {"on_each_member's_sign": {"agree": 2, "disagree": 0}, "on_each_pair's_order": {"agree": 1, "disagree": 0}, "mean_difference": 4.65, "mean_absolute_difference_as_percent_of_the_mean_size": 4.4, "mean_absolute_difference_in_changes_between_members_as_percent_of_their_mean_size": 3.3}, "ωB97M-V in C-PCM against ωB97M-V": {"on_each_member's_sign": {"agree": 2, "disagree": 0}, "on_each_pair's_order": {"agree": 1, "disagree": 0}, "mean_difference": -4.1, "mean_absolute_difference_as_percent_of_the_mean_size": 3.8, "mean_absolute_difference_in_changes_between_members_as_percent_of_their_mean_size": 0.0}}}]}